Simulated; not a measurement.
{"formula": "Pd9Ga2Sn", "space_group": "P4/mmm", "property": "relaxed structure and formation energy", "method": {"name": "r²SCAN", "program": "dft", "known_error": "On alloys and other crystals with few anions or none in our tests, it missed measured formation enthalpies by 0.05 eV per atom and volumes by 1.5% on average. Its competing phases and elements may have used any of our builds. Put on one zero, their energies agreed within 0.13 meV per atom in nine of ten, but about one magnetic run in fifty ended in another state."}, "notes": ["A learned potential took the relaxation's first steps, and DFT finished it. No distortion of lower symmetry was looked for, except any that an order of spins or orbitals brings, so the crystal may be unstable against one.", "The values with spin–orbit coupling rest on a further run, with no atom moved. All the others leave it out.", "The hull is built from a list of measured and predicted phases of these elements, in the same method. Most of those were relaxed by a learned potential and then loosely by DFT, which in a few left the potential's cell as it was.", "In our tests the cohesive energies of 22 transition metals missed by 0.4 eV per atom on average, and a compound carries its elements' errors in proportion.", "The states at the Fermi level are averaged over about 0.1 eV.", "A label such as Pd1 counts that element's sites, in the structure's order.", "The formation energy is relative to fcc Pd (ferromagnetic in r²SCAN, unlike the real metal; the moments lower that metal by about 10 meV per Pd atom), α-Ga and grey Sn.", "Our list of phases has no other structure of this formula, so none was compared.", "r²SCAN puts grey tin, the reference for Sn, about 0.1 eV per atom too far below white tin, the metal (against the real difference in Mehl et al., arXiv:2010.07168). So a metal's formation energy can be about 0.1 eV too high for each Sn atom, as our fit to measured intermetallics also finds, with a wide scatter. That changes its energy above the hull only where elemental Sn is a competing phase."], "values": {"formation_energy_eV_per_atom": -0.458, "energy_above_hull_meV_per_atom": 47, "cohesive_energy_eV_per_atom": 4.28, "band_gap_eV": 0.0, "states_at_fermi_level_per_eV_per_atom": 0.77, "unenhanced_sommerfeld_coefficient_mJ_per_K2_per_mol_of_atoms": 1.82, "density_g_per_cm3": 11.13, "volume_Å3_per_atom": 15.12, "magnetic_order": "none", "formation_energy_with_spin_orbit_eV_per_atom": -0.455, "band_gap_with_spin_orbit_eV": 0.0, "states_at_fermi_level_with_spin_orbit_per_eV_per_atom": 0.76, "dimensions_of_bonding": 3, "is_polar": false, "nearest_neighbours_Å": {"Pd–Ga": 2.73, "Pd–Pd": 2.74, "Pd–Sn": 2.79}, "neighbours": {"Pd1": "4 Sn at 2.79 Å and 8 Pd at 2.84 Å [cuboctahedron]", "Pd2": "4 Ga at 2.73 Å and 8 Pd (4 at 2.74 and 4 at 2.79 Å) [cuboctahedron]", "Pd3": "8 Pd at 2.74 Å and 4 Ga at 2.79 Å [cuboctahedron]", "Pd4": "8 Pd (2 at 2.74, 4 at 2.79 and 2 at 2.84 Å), 2 Ga at 2.75 Å and 2 Sn at 2.84 Å [cuboctahedron]", "Ga": "12 Pd (4 at 2.73, 4 at 2.75 and 4 at 2.79 Å) [cuboctahedron]", "Sn": "12 Pd (4 at 2.79 and 8 at 2.84 Å) [cuboctahedron]"}, "shortest_distances_of_other_pairs_Å": {"Ga–Ga": 3.78, "Sn–Sn": 3.94, "Ga–Sn": 3.96}, "lowest_mixture_of_other_formulas": [{"formula": "Pd13Ga5", "space_group": "C2/m", "share_of_atoms": 0.6, "formation_energy_eV_per_atom": -0.558, "structure_is_from": "the Materials Project"}, {"formula": "Pd5Sn", "space_group": "Cmme", "share_of_atoms": 0.2, "formation_energy_eV_per_atom": -0.353, "structure_is_by_analogy": true}, {"formula": "Pd3Sn", "space_group": "Pm-3m", "share_of_atoms": 0.2, "formation_energy_eV_per_atom": -0.5, "structure_is_from": "the Materials Project"}], "energy_above_that_mixture_meV_per_atom": 47}, "structure": {"cell": {"a": 3.939, "c": 11.695}, "sites": [["Pd", "1a", 0, 0, 0], ["Pd", "2e", 0, 0.5, 0.5], ["Pd", "2g", 0, 0, 0.3369], ["Pd", "4i", 0, 0.5, 0.1744], ["Ga", "2h", 0.5, 0.5, 0.3386], ["Sn", "1c", 0.5, 0.5, 0]], "relaxed_in": "r²SCAN", "before_relaxation": {"source": "a calculated one from the Alexandria database", "space_group": "P4/mmm", "cell": {"a": 3.975, "c": 11.809}, "sites": [["Pd", "1a", 0, 0, 0], ["Pd", "2e", 0, 0.5, 0.5], ["Pd", "2g", 0, 0, 0.337], ["Pd", "4i", 0, 0.5, 0.1741], ["Ga", "2h", 0.5, 0.5, 0.3384], ["Sn", "1c", 0.5, 0.5, 0]]}}, "notes_on_the_results": {"notes": ["No lower state came from starting with parallel or opposed spins."]}, "run_times": {"relaxation_and_ground_state": ["The learned potential PET-MAD, first guess at the structure, which DFT may not use (12 atoms): 11 s on 4 vCPUs (Intel Xeon).", "r²SCAN single point, 15 runs (12 atoms): from 9 s (243 k-points, light settings) to 28 s (243 k-points, spin-polarised, light settings) on 4 vCPUs, summing to 5.0 min.", "r²SCAN single point, 4 runs (12 atoms, 243 k-points, spin-polarised, light settings): 8 to 14 s each on 16 vCPUs (AMD EPYC), summing to 44 s.", "r²SCAN relaxation (12 atoms, 196 k-points, 4 steps): 12 s on 16 vCPUs (Intel Xeon).", "r²SCAN single point with band energies (12 atoms, 256 k-points, bands at 126 k-points): 12 s on 16 vCPUs (AMD EPYC).", "r²SCAN single point with density of states (12 atoms, 128 k-points, 1,024-point k-mesh for the density of states): 14 s on 16 vCPUs (Intel Xeon).", "r²SCAN+SOC single point with density of states (12 atoms, 128 k-points, 1,024-point k-mesh for the density of states): 26 s on 16 vCPUs (AMD EPYC).", "Together these used 49 vCPU-minutes."]}}